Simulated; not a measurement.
{"formula": "PaOBr", "space_group": "P2/m", "property": "Bader charges", "method": {"name": "r²SCAN+rVV10, with Bader's analysis of the density", "program": "our DFT code", "known_error": "In our tests on over 100 crystals, our DFT code's and VASP's mean charges of an element differed by 0.01 e in the median, and by about 0.3 e at most, in perchlorates, where our DFT code's match a calculation with all the electrons."}, "notes": ["A Bader charge is not an oxidation state: in a salt it's usually smaller, and in an alloy it also counts how the atoms share the space.", "Our own script averages the atoms' charges, and gives any maximum of the density on a bond between two like atoms of a non-metal or metalloid to those atoms.", "The values leave out spin–orbit coupling.", "The remaining notes are on the crystal's structure and ground state.", "Few compounds of Pa have been made, so a missing competing phase is likelier than usual.", "A partly filled 5f shell has several states in r²SCAN, and a calculation can end in one that is up to 0.1 eV per atom above the lowest, with another gap and another ranking of the magnetic orders. An order of the 5f electrons can distort a crystal far more here than it really does: in our tests it strained a cubic one by 3.5%.", "r²SCAN puts the filled 5f levels of protactinium too high and the empty ones too low, so the real gap may be much wider than r²SCAN's, as it was by 1.5 to 2 eV in our tests of three dioxides.", "r²SCAN+rVV10 can choose the wrong magnetic order, or give one to a crystal that really has none."], "caution": "The crystal's structure or ground state is in some doubt; see the notes after the results.", "structure": {"cell": {"a": 6.799, "b": 3.928, "c": 10.237, "beta": 103.32}, "sites": [["Pa", "2m", 0.1194, 0, 0.3638], ["Pa", "2n", 0.3713, 0.5, 0.636], ["O", "2m", 0.2027, 0, 0.6076], ["O", "2n", 0.3071, 0.5, 0.3995], ["Br", "2m", 0.385, 0, 0.1578], ["Br", "2n", 0.1119, 0.5, 0.8462]], "relaxed_in": "r²SCAN+rVV10", "starting_structure": "a calculated one from the Alexandria database"}, "values": {"mean_charges_e": {"Pa": 2.06, "O": -1.4, "Br": -0.67}, "mean_basin_volumes_Å3": {"Pa": 20.7, "O": 11.5, "Br": 34.3}}, "ground_state": {"method": "r²SCAN+rVV10", "program": "our DFT code", "energy_above_hull_meV_per_atom": 11, "magnetic_order": "antiferromagnetic"}, "notes_on_the_results": {"notes": ["The remaining notes are on the crystal's structure and ground state.", "The crystal's relaxation moved far from the starting structure.", "The crystal's relaxation began in space group C2/m with 6 atoms in the primitive cell, and didn't keep that symmetry.", "Learned potentials relaxed some other structures of this formula and put them higher, and DFT didn't calculate them, so one may still be lower.", "The ground state's moments on protactinium are the spins alone, without the orbital moments that spin–orbit coupling brings. The real moments on protactinium, and their order, may be quite different, or they may vanish.", "Against the structure on which the magnetic orders were first compared, the lowest one's relaxation shifts atoms by up to 0.06 Å.", "The starting and relaxed structures are both distorted forms of one more symmetric crystal, but about different axes of it. The given structure, and any values by direction, are those of one domain of that distortion. A mixture of domains, or warmth, could average the distortion out."]}, "run_times": {"this_property": ["Our DFT code, r²SCAN+rVV10 single point with Bader charges (24 atoms, 90 k-points, spin-polarised): 4.6 min on 16 vCPUs (Intel Xeon)."]}}